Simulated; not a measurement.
{"formula": "BiCrTaO6", "space_group": "Cmm2", "property": "band gap and magnetic moments under pressure", "method": {"name": "r²SCAN+U (U = 1 eV on Cr), from cells of slightly less and more volume with the shape and atoms relaxed, at 0 K", "program": "dft", "known_error": "In our tests of r²SCAN on nine mostly stiff crystals without moments, the gap's dE/d ln V was on average 1.0 eV from the measured one and its dE/dP 7 meV per GPa, though a soft crystal's error per GPa can be many times that, and those tests say nothing of a magnet's slopes."}, "notes": ["The slopes leave out spin–orbit coupling, which can change them.", "The remaining notes are on the crystal's structure and ground state.", "In our tests on oxides, the gap in r²SCAN with a U missed measured ones by 0.5 eV on average, and was about as often too wide as too narrow.", "r²SCAN+U can choose the wrong magnetic order, or give one to a crystal that really has none."], "caution": "Some of these results are doubtful; see the notes after them.", "structure": {"cell": {"a": 6.702, "b": 6.844, "c": 9.562}, "sites": [["Bi", "2a", 0, 0, 0], ["Bi", "2b", 0, 0.5, 0.4881], ["Cr", "2a", 0, 0, 0.3296], ["Cr", "2b", 0, 0.5, 0.8193], ["Ta", "2a", 0, 0, 0.662], ["Ta", "2b", 0, 0.5, 0.1543], ["O", "4d", 0.1842, 0, 0.4915], ["O", "4d", 0.2078, 0, 0.7959], ["O", "4d", 0.2097, 0, 0.1836], ["O", "4e", 0, 0.2967, 0.3193], ["O", "4e", 0, 0.3011, 0.661], ["O", "4e", 0, 0.3279, 0.9924]], "relaxed_in": "r²SCAN+U (U = 1 eV on Cr)", "starting_structure": "a calculated one from the Alexandria database"}, "values": {"gap_slope_with_pressure_meV_per_GPa": 3.8, "gap_slope_with_log_volume_eV": -0.72, "least_direct_gap_slope_with_log_volume_eV": -2.21, "log_moment_slope_with_log_volume": 0.23, "hydrostatic_bulk_modulus_GPa": 190}, "ground_state": {"method": "r²SCAN+U", "program": "dft", "energy_above_hull_meV_per_atom": 124, "band_gap_eV": 0.19, "band_gap_with_spin_orbit_eV": 0.2, "magnetic_order": "ferrimagnetic"}, "notes_on_the_results": {"notes": ["With 1% less and more volume (steps of 0.01 in ln V), and the shape and atoms relaxed, in the same magnetic order, the pressure changes by +1.95 and −1.86 GPa, which is a bulk modulus of 190 GPa. Each 1% of volume changes a by 0.36%, b by 0.41% and c by 0.23%.", "The r²SCAN+U gap changes by +7 meV when squeezed and by −8 meV when stretched, so dE/d ln V is −0.72 eV and dE/dP is 3.8 meV per GPa.", "The least direct gap changes by +22 meV when squeezed and by −22 meV when stretched, so its dE/d ln V is −2.21 eV and its dE/dP is 11.6 meV per GPa.", "The integral of the spin density's size, which is 0.35 μB per atom, changes by −0.23% when squeezed and by +0.24% when stretched, so d ln m/d ln V is 0.23.", "A slope of under 1 eV in the volume is within the method's error, so even its sign is unsure.", "The remaining notes are on the crystal's structure and ground state.", "The crystal's relaxation began in space group P4_2nm with 18 atoms in the primitive cell, and didn't keep that symmetry.", "Its opposed Cr moments are equal, as in an antiferromagnet, and it counts as ferrimagnetic only because no symmetry relates their sites.", "Against the structure on which the magnetic orders were first compared, the lowest one's relaxation strains the crystal by up to 1.1% and shifts atoms by up to 0.15 Å."]}, "run_times": {"this_property": ["r²SCAN+U relaxation in a fixed cell, 6 runs (36 atoms, 96 k-points, spin-polarised): from 2.8 min (6 steps) to 5.2 min (8 steps) on 16 vCPUs, summing to 22 min.", "r²SCAN+U single point, 3 runs (18 atoms, 192 k-points, spin-polarised): 18 to 38 s each on 16 vCPUs, summing to 76 s.", "r²SCAN+U single point with band energies, 3 runs (18 atoms, 192 k-points, bands at 104 k-points, spin-polarised): 34 to 45 s each on 16 vCPUs, summing to 1.9 min.", "Together these used 6.7 vCPU-hours."]}}